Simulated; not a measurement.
{"formula": "InZr4S8", "space_group": "F-43m", "property": "magnetic ground state among collinear orders", "method": {"name": "r²SCAN", "program": "dft", "known_error": "On metals with no moment on V to Ni or in an f shell in our tests, it told rightly whether a magnet has a net moment or is an antiferromagnet in 4 of 7, gave moments to 7 of 18 that have no magnetic order, and made weak magnets' moments several times too large. Its competing phases and elements may have used any of our builds. Put on one zero, their energies agreed within 0.13 meV per atom in nine of ten, but about one magnetic run in fifty ended in another state."}, "notes": ["The moments are spins alone, and a site's is that within a sphere whose radius is about 0.4 of its atom's shortest bond."], "caution": "Some of these results are doubtful; see the notes after them.", "structure": {"cell": {"a": 10.64}, "sites": [["In", "4a", 0, 0, 0], ["Zr", "16e", 0.3844, 0.3844, 0.3844], ["S", "16e", 0.135, 0.135, 0.135], ["S", "16e", 0.6225, 0.6225, 0.6225]], "relaxed_in": "r²SCAN", "starting_structure": "a calculated one from the Alexandria database"}, "values": {"magnetic_order": "antiferromagnetic", "kind_of_order_is_decided_in_this_method": true, "net_moment_μB_per_formula_unit": 0.0, "site_moments_μB": {"Zr": [0.17, -0.17]}, "list_of_orders": [{"order": "the ground state's order (spins opposed in 2/3 of the Zr–Zr pairs at 4.02 Å)", "energy_meV_per_magnetic_atom": -4.7}, {"order": "no moments", "energy_meV_per_magnetic_atom": 0}]}, "ground_state": {"method": "r²SCAN", "program": "dft", "energy_above_hull_meV_per_atom": 45}, "notes_on_the_results": {"notes": ["By their coarse meshes of k-points, the list's energies can be several meV off.", "Another structure of this formula, one from Alexandria in space group R-3m, lies 41 meV per atom below the crystal.", "Spins are parallel out to 3.48 Å, and opposed in 2/3 of the Zr–Zr pairs at 4.04 Å. The spins form (100) layers 2.5 to 2.9 Å apart, two up and two down. Only some starts reach its moments, and DFT often gives such a metal moments that the real one lacks, so this one's may not be real.", "This is the lowest state found from eight collinear starts. The list's distances and energies, per Zr, are from rougher runs with fewer k-points, on the structure relaxed from parallel spins. With the two compared states relaxed and with the full k-points, this state lies 4.6 meV per Zr below the state without moments."]}}